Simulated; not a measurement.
{"formula": "SnO", "space_group": "P4/nmm", "property": "core-level shift in X-ray photoemission", "of": {"line": "O 1s", "reference": "IrO₂, in space group 136"}, "method": {"name": "r²SCAN without spin–orbit coupling, with a core electron taken out of one atom in a supercell of 32 atoms, and the valence electrons relaxed (ΔSCF). Our own script subtracts the reference crystal's result", "program": "VASP 6.6.1", "known_error": "In our tests on 43 lines of metals it missed the measured shifts by 0.3 eV on average, and Pd's and Pt's in intermetallics were about 0.6 too high."}, "notes": ["A positive shift is a higher binding energy than the reference's. The initial-state part is from the level's depth in the ground state, and the screening part is positive where the hole is screened less well than in the reference. Satellites, vibrations and surfaces are left out.", "The level's depth is from the crystal's own cell, and the screening part from two runs of the supercell with the same settings, with the hole and without. There the hole's atom is a species of its own, and the others may have softer PAW files.", "The reference was calculated at its measured structure."], "caution": "Some of these results are doubtful; see the notes after them.", "structure": {"origin_choice": 2, "cell": {"a": 3.794, "c": 4.767}, "sites": [["Sn", "2c", 0.25, 0.25, 0.2403], ["O", "2a", 0.75, 0.25, 0]], "relaxed_in": "r²SCAN+rVV10", "starting_structure": "a measured one from the Crystallography Open Database"}, "values": {"binding_energy_from_the_fermi_level_eV": 530.01, "binding_energy_shift_eV": 0.01, "initial_state_part_eV": -0.42, "screening_part_eV": 0.43, "counted_from": "the Fermi level", "reference_counted_from": "the Fermi level"}, "ground_state": {"method": "r²SCAN+rVV10", "program": "our DFT code", "energy_above_hull_meV_per_atom": 39, "magnetic_order": "none"}, "notes_on_the_results": {"notes": ["The crystal has too few states at the Fermi level to take the hole's electron, so the supercell is left charged, with no correction for that. The energies may be too low by 0.1 to 0.3 eV.", "The remaining notes are on the crystal's structure and ground state.", "Only estimates put some other structures of this formula higher, so one may still be lower. They rest partly on a stored DFT result in our DFT code's r²SCAN+rVV10, and partly on structures that a learned potential relaxed, and DFT didn't.", "The ground state's bands, in r²SCAN+rVV10, touch or overlap only slightly, and that functional can close a real gap."]}, "run_times": {"this_property": ["VASP, r²SCAN ground state with its core levels, 2 runs: 52 s (4 atoms, 3,042 k-points) and 61 s (6 atoms, 1,408 k-points) on 16 vCPUs (AMD EPYC).", "VASP, r²SCAN ΔSCF core-level binding energy from a ground state and a core-hole run, 3 runs: from 73 s (32 atoms, 45 k-points) to 15 min (48 atoms, 75 k-points) on 16 vCPUs, summing to 20 min.", "Together these used 5.8 vCPU-hours.", "Its runs, timed or not, include those on its reference."]}}